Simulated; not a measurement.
{"step": "SiClF3* → SiF3* + Cl*", "face": "NiSi(010)", "about": "Part of a network of reactions for the thermal atomic layer deposition of NiSi on itself. The slab was cut from the crystal at rev-vdW-DF2's lattice (a = 5.156, b = 3.364, c = 5.600 Å), and is 6.7 Å thick, with its lowest 40% of atoms held and Ni and Si outermost. In rev-vdW-DF2 its surface energy is 16% above that of the lowest face that was tried, (111), at chemical potentials midway between those of the film's equilibria with its two neighbouring solids. In rev-vdW-DF2's tests of this slab with Cl, CO and an adatom, a finer k-mesh than the energies' moved an energy of adsorption by up to 0.01 eV (0.9%), a wider cell (where the site was the same) by 0.05 eV (3.9%), and more held layers by 0.03 eV (2.3%), where the percentages are of those energies' mean size. Large adsorbates in the wide cell also shift the top atoms sideways, by up to 0.5 Å, which those tests don't cover. ", "method": "Plane-wave PAW DFT in our DFT code. rev-vdW-DF2 made the structures and vibrations, from starts that learned potentials proposed, and r²SCAN+rVV10, optB88-vdW and RPBE are single points on those structures. optB88-vdW is close kin to rev-vdW-DF2, so their agreement shows little, and RPBE has no dispersion, so it binds large fragments too weakly. A star marks what is adsorbed. Each fragment is alone in its cell on a clean face, where a film that grows is crowded and rough. Energies are electronic, with no zero-point energy unless they say so. The slab is Ni40Si40, with its lowest 32 atoms held, in a cell of 1.16 nm² by 25 Å, with a dipole correction. Its k-mesh is 2×2 shifted for structures and 3×3 shifted for energies, which are extrapolated from a Gaussian smearing of 0.2 eV. Each energy had a search for lower electronic states. rev-vdW-DF2's also tested for a magnet, and the other methods have spin only where it found one. Wavenumbers are with the slab held still, so by the reduced mass the stretch of a bond to one of its atoms is too low, by up to about half where that atom is much the lighter. Reactants and products are each at their lowest found, and apart, from runs that aren't among those timed here. For a metal complex that any cycle doses, a whole silane, H2, O2, O3 and N2O, that is only among the forms in which it lands from the gas. Free molecules and solids were relaxed in rev-vdW-DF2 too, in cells and meshes of their own, and each method has one cutoff for them and the slab. Atoms count as bonded within 1.22 times the sum of their covalent radii plus 0.1 Å, and hollows of different stacking aren't told apart.", "search": "The learned potential PET-MAD began 18 scans and 40 guesses with the bonds half made, and refined the lowest, which it also tried at 24 other places. Another learned potential climbed from 32 copies of the lowest tops. DFT tried 2 of the lowest paths, and a lower one may exist. Moves between sites and conformers are taken to be faster than the step. One calculator jumped between all these structures, which is the likely cause of any warning on its trajectory's energy.", "known_errors": ["Against 15 barriers of small molecules on Ru, Rh, Ir and NiAl, derived from measurements (three are those of functionals that match molecular beams, one of them RPBE), the mean absolute error was 0.41 eV (46% of the mean size) in rev-vdW-DF2, 0.50 (55%) in r²SCAN+rVV10, 0.35 (39%) in optB88-vdW and 0.16 (18%) in RPBE. On average rev-vdW-DF2 put the 7 from the gas 0.56 eV (77%) too low, the 5 splittings on the surface 0.29 eV (31%) too low and the 3 recombinations 0.28 eV (22%) too high. In rev-vdW-DF2, 29 differences between them of over 0.2 eV (0.87 on average) were 58% off, and 86% had the right sign. So rev-vdW-DF2 missed our pass mark (0.2 eV and 25%, with differences under 50% off and 85% right in sign). RPBE met it. Trends between faces are barely tested. No measured case had a halogen, a precursor or a large ligand, or was on Mo or a silicide.", "A random 162 steps were searched again on PET-MAD alone, about three times as hard and from another seed. In rev-vdW-DF2 its top was over 0.1 eV lower (about 14% of a typical barrier) in 24, and that much higher in 11. Only 10 of the lower ones were converged saddles that lead to the products, and those were at most 0.5 eV lower.", "As a test of the program alone, VASP made r²SCAN+rVV10 single points on the same structures for 1099 steps of smaller fragments without spin. Its barriers differed from our DFT code's by a mean 0.004 eV (0.6% of their mean size), and by at most 0.03."], "outcome": "The top is a saddle that was converged on DFT's forces, with a negative curvature along its mode. DFT relaxations from its two sides gave the structures before and after it. Those could stop at 0.05 eV/Å, so either may be a shelf and no true minimum.", "top_above_the_reactants_eV": {"rev-vdW-DF2": 0.43, "r²SCAN+rVV10": 0.42, "optB88-vdW": 0.46, "RPBE": 0.72, "range": "0.30 eV, 59% of their mean size (0.04 eV without RPBE)"}, "top_above_the_free_molecule_eV": {"rev-vdW-DF2": 0.17, "r²SCAN+rVV10": 0.1, "optB88-vdW": 0.12, "RPBE": 0.87, "range": "0.77 eV, 244% of their mean size (0.07 eV without RPBE)", "signs": "agree"}, "reaction_energy_eV": {"rev-vdW-DF2": -0.97, "r²SCAN+rVV10": -1.15, "optB88-vdW": -0.95, "RPBE": -0.67, "range": "0.48 eV, 51% of their mean size (0.20 eV without RPBE)", "signs": "agree"}, "rates": {"about": "By transition-state theory, at kT/h over the highest in free energy of the top and the two sides, with no tunnelling, diffusion or count of equivalent paths. Where two fragments meet, a constant is per site, and is to be multiplied by both coverages. The adsorbate's atoms vibrate harmonically on a rigid slab, with imaginary modes and those under 50 cm⁻¹ raised to that, which understates the entropy of what is loosely bound.", "°C": [200, 300, 400], "forward": {"rev-vdW-DF2_zero_point_change_to_the_top_eV": -0.03, "rev-vdW-DF2_prefactor_over_the_top_at_300_°C_per_s": "7.9e+11", "log10_rate_constant_per_s": {"rev-vdW-DF2": [7.6, 8.4, 8.9], "r²SCAN+rVV10": [7.6, 8.4, 8.9], "optB88-vdW": [7.3, 8.1, 8.7], "RPBE": [4.5, 5.8, 6.7], "range": [3.1, 2.6, 2.2], "range_without_RPBE": [0.3, 0.3, 0.2]}}, "backward": {"rev-vdW-DF2_zero_point_change_to_the_top_eV": 0.0, "rev-vdW-DF2_prefactor_over_the_top_at_300_°C_per_s": "1.8e+12", "log10_rate_constant_per_s": {"rev-vdW-DF2": [-2.6, 0.0, 1.8], "r²SCAN+rVV10": [-4.5, -1.5, 0.5], "optB88-vdW": [-2.7, 0.0, 1.8], "RPBE": [-2.6, 0.0, 1.9], "range": [1.9, 1.5, 1.4], "range_without_RPBE": [1.9, 1.5, 1.3]}}, "from_the_gas": {"about": "Of an ideal gas that is trapped at every collision, and then either leaves or takes this step, on 15 sites a nm².", "collisions_per_site_and_s_at_10_Pa": [7400.0, 6700.0, 6200.0], "log10_chance_per_collision": {"rev-vdW-DF2": [-5.9, -5.4, -5.0], "r²SCAN+rVV10": [-5.1, -4.8, -4.5], "optB88-vdW": [-5.3, -4.9, -4.6], "RPBE": [-13.4, -11.6, -10.3], "range": [8.3, 6.8, 5.8], "range_without_RPBE": [0.8, 0.6, 0.5]}}}, "in_rev-vdW-DF2": {"apart": {"SiClF3*": "no bond to the slab", "Cl*": "Cl to 1 Si", "SiF3*": "Si to 1 Si"}, "along_the_path": {"before": {"eV_against_the_top_on_the_structures_mesh": -0.4, "parting_Si2–Cl5_Å": 2.02, "bonded": "no bond to the slab"}, "top": {"eV_against_the_top_on_the_structures_mesh": 0.0, "parting_Si2–Cl5_Å": 2.15, "bonded": "Si to 1 Si; Cl to 1 Ni"}, "after": {"eV_against_the_top_on_the_structures_mesh": -0.91, "parting_Si2–Cl5_Å": 4.04, "bonded": "Si to 1 Si; Cl to 2 Ni"}}, "at_the_top": {"bonds_to_the_slab_Å": {"Si2–Si(s)": [2.81], "Cl5–Ni(s)": [2.46]}, "own_bonds_Å": {"F1–Si2": 1.6, "Si2–F3": 1.6, "Si2–F4": 1.6, "Si2–Cl5": 2.15}, "bader_charge_e": -0.25, "bader_charges_e": {"F1": -0.87, "Si2": 3.01, "F3": -0.84, "F4": -0.86, "Cl5": -0.69}, "work_function_eV": {"clean": 5.01, "with_it": 5.53}, "d_band_centre_of_the_bonded_atoms_when_clean_eV": -1.77, "largest_move_of_a_slab_atom_Å": 0.16, "wavenumbers_cm-1": "96i 28 37 54 77 103 173 197 246 299 350 442 761 855 907", "structure_Å": "F1 0.00 0.00 2.50; Si2 1.56 -0.05 2.86; F3 1.50 0.26 4.43; F4 2.23 -1.51 2.88; Cl5 2.78 1.66 2.42; Si(s) 1.90 -0.30 0.09; Ni(s) 3.45 1.46 0.06"}}, "notes": ["SiClF3* is taken as it lands from the gas, with no full bond from its Si to the slab. A form with one may be much lower, and may be the one in which it lands on another face.", "In RPBE the reactant lies above the free molecule at this structure, so that method's rates here mean little."], "run_times": ["a search for a fragment's poses with the learned potential PET-MAD (85 atoms): 1,440 s on 16 vCPUs (Intel Xeon).", "a search for a step's saddles with the learned potential PET-MAD (85 atoms): 2,212 s on 16 vCPUs (AMD EPYC).", "rev-vdW-DF2 search for a saddle and its ends in our DFT code, with the learned potential PET-MAD choosing the steps (85 atoms): 640 s on 16 vCPUs (AMD EPYC).", "rev-vdW-DF2 relaxation of a slab in our DFT code (80 atoms): 40 s on 16 vCPUs (Intel Xeon).", "rev-vdW-DF2 single point on a slab in our DFT code, with a search for lower electronic states, 3 runs (80 to 85 atoms): 38 to 818 s each on 16 vCPUs (Intel Xeon).", "r²SCAN+rVV10 single point on a slab in our DFT code, with a search for lower electronic states, 2 runs (80 to 85 atoms): 211 to 477 s each on 16 vCPUs (Intel Xeon).", "optB88-vdW single point on a slab in our DFT code, with a search for lower electronic states, 2 runs (80 to 85 atoms): 35 to 61 s each on 16 vCPUs (AMD EPYC).", "RPBE single point on a slab in our DFT code, with a search for lower electronic states, 2 runs (80 to 85 atoms): 28 to 52 s each on 16 vCPUs (AMD EPYC, Intel Xeon).", "searches for saddles and their ends with a learned potential, and not DFT (85 atoms): 18 s on one shared H100.", "rev-vdW-DF2 force constants of an adsorbate by finite differences in our DFT code (85 atoms): 413 s on 16 vCPUs (AMD EPYC)."]}